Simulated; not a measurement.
{"formula": "YbBi2O4Br", "space_group": "P4/mmm", "property": "band gap and magnetic moments under pressure", "method": {"name": "r²SCAN, from cells of slightly less and more volume with the shape and atoms relaxed, at 0 K", "program": "dft", "known_error": "In our tests of r²SCAN on nine mostly stiff crystals without moments, the gap's dE/d ln V was on average 1.0 eV from the measured one and its dE/dP 7 meV per GPa, though a soft crystal's error per GPa can be many times that, and those tests say nothing of a magnet's slopes."}, "notes": ["The slopes leave out spin–orbit coupling, which can change them.", "The remaining notes are on the crystal's structure and ground state.", "r²SCAN binds trivalent Yb too weakly, by about 0.6 eV for each Yb atom beyond its usual error, and divalent YbCl₂ by 0.4, in our tests against measurement. It also puts Yb's filled 4f levels too high, which narrows the gap of a compound of divalent Yb or closes it.", "Beside the open 4f shell of trivalent Ce, Eu or Yb, the gap in r²SCAN usually opens at the 4f levels, and was 4 to 8 times too narrow in our tests on five oxides.", "r²SCAN can choose the wrong magnetic order, or give one to a crystal that really has none."], "structure": {"cell": {"a": 3.853, "c": 9.241}, "sites": [["Yb", "1a", 0, 0, 0], ["Bi", "2h", 0.5, 0.5, 0.2667], ["O", "4i", 0, 0.5, 0.1462], ["Br", "1b", 0, 0, 0.5]], "relaxed_in": "r²SCAN", "starting_structure": "a measured one from the Crystallography Open Database"}, "values": {"gap_slope_with_pressure_meV_per_GPa": 20.2, "gap_slope_with_log_volume_eV": -1.37, "least_direct_gap_slope_with_log_volume_eV": -1.39, "log_moment_slope_with_log_volume": -0.04, "hydrostatic_bulk_modulus_GPa": 67.5}, "ground_state": {"method": "r²SCAN", "program": "dft", "energy_above_hull_meV_per_atom": 0, "band_gap_eV": 0.88, "band_gap_with_spin_orbit_eV": 0.8, "magnetic_order": "antiferromagnetic"}, "notes_on_the_results": {"notes": ["With 2% less and more volume (steps of 0.02 in ln V), and the shape and atoms relaxed, in the same magnetic order, the pressure changes by +1.41 and −1.29 GPa, which is a bulk modulus of 67.5 GPa. Each 1% of volume changes a by 0.17% and c by 0.66%.", "The r²SCAN gap changes by +27 meV when squeezed and by −28 meV when stretched, so dE/d ln V is −1.37 eV and dE/dP is 20.2 meV per GPa.", "The least direct gap changes by +28 meV when squeezed and by −28 meV when stretched, so its dE/d ln V is −1.39 eV and its dE/dP is 20.6 meV per GPa.", "The integral of the spin density's size, which is 0.12 μB per atom, changes by +0.08% when squeezed and by −0.09% when stretched, so d ln m/d ln V is −0.04."]}, "run_times": {"this_property": ["r²SCAN relaxation in a fixed cell, 6 runs (16 atoms, 144 k-points, spin-polarised): from 32 s (1 step) to 1.7 min (4 steps) on 16 vCPUs (AMD EPYC), summing to 6.4 min.", "r²SCAN single point with band energies, 3 runs (16 atoms, 144 k-points, bands at 38 k-points, spin-polarised): 26 to 32 s each on 16 vCPUs (AMD EPYC), summing to 89 s.", "Together these used 2.1 vCPU-hours."]}}